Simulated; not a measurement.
{"formula": "NaFeNbS3", "space_group": "P2_1/m", "property": "orbital make-up of the electronic states", "method": {"name": "r²SCAN, with Löwdin's projections of the states", "program": "our DFT code", "known_error": "In our tests on 61 crystals, our DFT code and VASP agreed within 0.05 eV on a centre and 1 point on a share nine times in ten, but another choice of orbitals often changes a share by 10 to 60% of itself, and typically moves a centre by 0.1 eV, or by 0.3 for an early metal's d and 0.7 for a metal's p."}, "notes": ["Our DFT code projects the states on free atoms' orbitals, made orthogonal by Löwdin's method, and our own script averages over energy, so counts and shares are approximate.", "A shell's centre is the mean energy of the middle 80% of its filled states, over all its element's atoms, and its marks are the means around their 10% and 90% points. Its count includes its share of the bonds, so a formally empty shell has one too.", "Energies are from the valence-band top, and states are counted down to −12 eV, or −17 for Nb 4d and S 3p. A shell may have gaps between its marks, so its centre is a mean and needn't be a level. Weight in a distant band can pull a mark far out, and the centre too.", "The shares of the highest filled and the lowest empty state are means over any states that are degenerate with them. Those within 0.3 eV can differ, since a flatter band nearby can outweigh that state.", "The rest of the states lies in shells that aren't named, such as most elements' outer s, or in no orbital, as between the atoms. Most metals' empty p shells aren't projected on, so their neighbours' counts and shares take in part of that weight.", "The remaining notes are on the crystal's structure and ground state.", "r²SCAN's large moments can open a gap in a chalcogenide or pnictide of Fe, Co or Ni that is really a metal, as FeSe is, though a real gap may also be over twice as wide.", "r²SCAN can choose the wrong magnetic order, or give one to a crystal that really has none.", "r²SCAN puts the magnetic metals Cr, Fe and Co too low in energy beside many of their compounds, so this crystal's energy above the hull may be too high."], "caution": "The crystal's structure or ground state is in some doubt; see the notes after the results.", "values": {"filled_shells": {"Fe 3d": {"electrons_per_atom": 6.6, "centre_eV": -2.65, "lower_mark_eV": -5.0, "upper_mark_eV": -0.6}, "Nb 4d": {"electrons_per_atom": 4.0, "centre_eV": null, "lower_mark_eV": null, "upper_mark_eV": -0.5}, "S 3p": {"electrons_per_atom": 4.7, "centre_eV": -3.7, "lower_mark_eV": -5.6, "upper_mark_eV": -1.5}}, "shares_within_0.3_eV_of_the_valence_band_top_percent": {"Fe 3d": 38, "Nb 4d": 29, "S 3p": 28, "the rest": 5}, "shares_within_0.3_eV_of_the_conduction_band_bottom_percent": {"Nb 4d": 55, "Fe 3d": 23, "S 3p": 15, "the rest": 7}, "shares_of_the_highest_filled_state_percent": {"S 3p": 57, "Fe 3d": 36, "Nb 4d": 6, "the rest": 1}, "shares_of_the_lowest_empty_state_percent": {"Nb 4d": 68, "S 3p": 12, "Fe 3d": 12, "the rest": 8}}, "structure": {"cell": {"a": 7.493, "b": 3.498, "c": 9.1, "beta": 110.64}, "sites": [["Na", "2e", 0.2409, 0.25, 0.2215], ["Fe", "2e", 0.4164, 0.25, 0.8962], ["Nb", "2e", 0.7986, 0.25, 0.3228], ["S", "2e", 0.4217, 0.25, 0.6496], ["S", "2e", 0.7532, 0.25, 0.0387], ["S", "2e", 0.9396, 0.25, 0.6295]], "relaxed_in": "r²SCAN", "starting_structure": "a calculated one from the Open Quantum Materials Database"}, "ground_state": {"method": "r²SCAN", "program": "our DFT code", "energy_above_hull_meV_per_atom": 29, "magnetic_order": "antiferromagnetic", "kind_of_order_is_decided_in_this_method": false}, "notes_on_the_results": {"notes": ["Part of Nb 4d lies far down, among the s bands, which pull its lower mark down to −9.0 eV, and can pull its centre too, which comes out at −3.37 eV, so neither is given as a value.", "The remaining notes are on the crystal's structure and ground state.", "The magnetic order is undecided, since the lowest states are too close to rank with confidence.", "The gap depends on the order: in r²SCAN and on the same k-points, another state, with a net moment of 2.0 μB per formula unit, has no gap."]}, "run_times": {"this_property": ["Our DFT code, r²SCAN single point with density of states (24 atoms, 108 k-points, 448-point k-mesh for the density of states, spin-polarised): 45 s on 16 vCPUs (AMD EPYC)."]}}